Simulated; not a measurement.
{"formula": "HoNiGe", "space_group": "Pnma", "property": "Bader charges", "method": {"name": "r²SCAN, with Bader's analysis of the density", "program": "our DFT code", "known_error": "In our tests on ten compounds of lanthanides with 4f in the core, our DFT code's charge on the lanthanide was 0.03 to 0.08 e higher than VASP's, and no other element's differed by more."}, "notes": ["A Bader charge is not an oxidation state: in a salt it's usually smaller, and in an alloy it also counts how the atoms share the space.", "Our own script averages the atoms' charges, and gives any maximum of the density on a bond between two like atoms of a non-metal or metalloid to those atoms.", "Electrons between the atoms, as in an electride, count as an atom's unless the density has a maximum there.", "The remaining notes are on the crystal's structure and ground state.", "Ho is calculated as trivalent, with its 4f electrons held in the core, so their moment and levels are left out. Its PAW file is pslibrary's, regenerated with an added f projector that was set by agreement with VASP."], "caution": "The crystal's structure or ground state is in some doubt; see the notes after the results.", "values": {"mean_charges_e": {"Ho": 1.56, "Ni": -0.66, "Ge": -0.91}, "mean_basin_volumes_Å3": {"Ho": 15.6, "Ni": 15.9, "Ge": 20.3}}, "structure": {"cell": {"a": 6.861, "b": 4.189, "c": 7.207}, "sites": [["Ho", "4c", 0.0081, 0.25, 0.2074], ["Ni", "4c", 0.3085, 0.25, 0.9189], ["Ge", "4c", 0.198, 0.25, 0.5892]], "relaxed_in": "r²SCAN", "starting_structure": "a calculated one from the Materials Project"}, "ground_state": {"method": "r²SCAN", "program": "our DFT code", "energy_above_hull_meV_per_atom": 0, "magnetic_order_without_4f_moments": "none"}, "notes_on_the_results": {"notes": ["The remaining notes are on the crystal's structure and ground state.", "Learned potentials relaxed some other structures of this formula and put them higher, and DFT didn't calculate them, so one may still be lower."]}, "run_times": {"this_property": ["Our DFT code, r²SCAN single point with Bader charges (12 atoms, 450 k-points): 19 s on 16 vCPUs (AMD EPYC)."]}}